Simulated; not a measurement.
{"formula": "SrEuTe2", "space_group": "R-3m", "property": "plasma frequency and Fermi velocity", "method": {"name": "r²SCAN+rVV10", "program": "The DFT code and BoltzTraP2 26.3.1", "known_error": "In our tests on 28 metals, its plasma frequencies missed the measured ones by 13% in the median and were mostly too high, most of all in the magnets Fe and FeSn, at 1.7 and 2.6 times the measured."}, "notes": ["BoltzTraP2 interpolated the bands from 396 irreducible k-points. The sums over the Fermi surface are at 300 K, without spin–orbit coupling. The plasma frequency is Drude's, unscreened. All electrons are taken to have one mean free path λ, which isn't calculated. Correlations that make electrons heavier are left out.", "These are the figures of the magnetic order that is given, and can change much with that order.", "The remaining notes are on the crystal's structure and ground state.", "r²SCAN can make the volume of a compound of divalent Eu 5% too small."], "caution": "Some of these results are doubtful; see the notes after them.", "values": {"plasma_frequency_eV": 0.42, "rms_fermi_velocity_1e5_m_per_s": 1.95, "resistivity_times_mean_free_path_1e-16_ohm_m2": 784, "lowest_plasma_frequency_eV": 0.4, "highest_plasma_frequency_eV": 0.43, "resistivity_times_mean_free_path_along_best_axis_1e-16_ohm_m2": 742, "resistivity_times_mean_free_path_along_worst_axis_1e-16_ohm_m2": 884, "spin_polarisation_of_current_percent": 100}, "structure": {"cell": {"a": 4.662, "c": 22.867}, "sites": [["Sr", "3a", 0, 0, 0], ["Eu", "3b", 0, 0, 0.5], ["Te", "6c", 0, 0, 0.2483]], "relaxed_in": "r²SCAN+rVV10", "starting_structure": "a calculated one from the Materials Project"}, "ground_state": {"method": "r²SCAN+rVV10", "program": "dft", "energy_above_hull_meV_per_atom": 6, "magnetic_order": "ferromagnetic", "kind_of_order_is_decided_in_this_method": false}, "notes_on_the_results": {"notes": ["The plasma frequency is 0.43 eV in the ab plane and 0.40 along c, with a root mean square of 0.42.", "The resistivity times λ is 742 × 10⁻¹⁶ Ω m² in the ab plane and 884 along c, with a harmonic mean of 784.", "The mean plasma frequency is 0.42 eV for the majority spin and 0.00 eV for the minority spin, which add in squares. In these sums the two spins have 0.06 and 0.00 states per eV and atom. With one relaxation time, the current's spin polarisation is 100%, in favour of the majority spin.", "r²SCAN+rVV10 puts europium's filled 4f states too high, so the real crystal may be a semiconductor, with no Fermi surface.", "In this method it has few carriers, whose number rests on a slight overlap of the bands, so these figures are only rough.", "The remaining notes are on the crystal's structure and ground state.", "The magnetic order is undecided, since the lowest states are too close to rank with confidence.", "r²SCAN puts europium's filled 4f states too high, which often closes a gap, and then makes its magnetic order unreliable. In that functional the crystal's electrons nearly fill whole bands, so the real one may well be a semiconductor.", "Spin–orbit coupling takes the ground state's density of states at the Fermi level from 0.10 to 1.10 per eV per atom. So large a change may come from a sharp peak, and is then unreliable.", "r²SCAN+rVV10 can choose the wrong magnetic order in a metal."]}, "run_times": {"this_property": ["r²SCAN+rVV10 single point with band energies, 5 runs (4 atoms, 1,568 k-points, spin-polarised): from 11 s (bands at 58 k-points) to 22 s (bands at 320 k-points) on 16 vCPUs, summing to 88 s.", "BoltzTraP2, band interpolation and Boltzmann transport, 3 runs (4 atoms, 9 bands): from 7 s (144 irreducible k-points) to 11 s (396 irreducible k-points) on 4 vCPUs (AMD EPYC), summing to 26 s.", "Together these used 25 vCPU-minutes."]}}